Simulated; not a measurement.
{"formula": "Zr2N", "space_group": "P4_2/mnm", "property": "orbital make-up of the electronic states", "method": {"name": "r²SCAN, with Löwdin's projections of the states", "program": "our DFT code", "known_error": "In our tests on 61 crystals, our DFT code and VASP agreed within 0.05 eV on a centre and 1 point on a share nine times in ten, but another choice of orbitals often changes a share by 10 to 60% of itself, and typically moves a centre by 0.1 eV, or by 0.3 for an early metal's d and 0.7 for a metal's p."}, "notes": ["Our DFT code projects the states on free atoms' orbitals, made orthogonal by Löwdin's method, and our own script averages over energy, so counts and shares are approximate.", "A shell's centre is the mean energy of the middle 80% of its filled states, over all its element's atoms, and its marks are the means around their 10% and 90% points. Its count includes its share of the bonds, so a formally empty shell has one too.", "What a shell has below the lowest energy that is counted, as in the 2s bands of N, O and F, is left out, so its count can be short.", "Energies are from the Fermi level, and states are counted down to −12 eV. A shell may have gaps between its marks, so its centre is a mean and needn't be a level. Weight in a distant band can pull a mark far out, and the centre too.", "Densities of states are of both spins, and are converged to about 5%, except beside narrow peaks and in dips. Those at the Fermi level are averaged over about 0.1 eV, so beside a steep edge they take in its tail.", "The rest of the states lies in shells that aren't named, such as most elements' outer s, or in no orbital, as between the atoms. Most metals' empty p shells aren't projected on, so their neighbours' counts and shares take in part of that weight."], "structure": {"cell": {"a": 5.414, "c": 3.303}, "sites": [["Zr", "4f", 0.2967, 0.2967, 0], ["N", "2a", 0, 0, 0]], "relaxed_in": "r²SCAN", "starting_structure": "a calculated one from the Materials Project"}, "values": {"filled_shells": {"Zr 4d": {"electrons_per_atom": 2.8, "centre_eV": -2.09, "lower_mark_eV": -5.4, "upper_mark_eV": -0.4}, "N 2p": {"electrons_per_atom": 4.1, "centre_eV": -4.81, "lower_mark_eV": -5.9, "upper_mark_eV": -3.6}}, "states_at_the_fermi_level_per_eV_per_atom": 0.43, "mean_states_per_eV_per_atom_in_ranges_from_the_fermi_level": {"−1.5 to 0 eV": 0.72, "−0.3 to 0 eV": 0.49, "0 to 0.3 eV": 0.38, "0 to 1.5 eV": 0.54}, "shares_at_the_fermi_level_percent": {"Zr 4d": 84, "N 2p": 6, "the rest": 9}, "states_at_the_fermi_level_per_eV_per_atom_of_its_element": {"Zr 4d": 0.55, "N 2p": 0.082}}, "ground_state": {"method": "r²SCAN", "program": "our DFT code", "energy_above_hull_meV_per_atom": 0, "magnetic_order": "none"}, "notes_on_the_results": {"notes": ["Within 1.5 eV of the Fermi level the density of states, per eV and atom and averaged over about 0.1 eV, is highest (1.22) at −1.05 eV. It stays above half of that from −1.33 to −0.53 eV. Within 1.5 eV of the Fermi level it is lowest (0.32) at +0.30 eV."]}, "run_times": {"this_property": ["Our DFT code, r²SCAN single point with density of states (6 atoms, 539 k-points, 2,880-point k-mesh for the density of states): 30 s on 4 vCPUs (Intel Xeon)."]}}